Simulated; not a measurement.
{"formula": "NbNi4Ge2", "space_group": "P4_2/mnm", "property": "optical response and colour of a metal", "method": {"name": "r²SCAN", "program": "dft", "known_error": "In our tests on 21 metals, its reflectance near 633 nm missed the measured one by 4 percentage points in the median, but by 19 to 28 in copper, TiN and AuAl₂, and in an earlier test by 38 in VN."}, "notes": ["The spectrum is that of independent particles, without local fields or spin–orbit coupling. The free electrons' damping isn't calculated, but taken as 0.1 eV. The transitions between bands are smeared by 0.1 eV, and their lifetimes, which would smooth peaks and dips, are left out.", "A reflectance is a flat surface's at normal incidence, and the colour is that of its mirror reflection in daylight. They and ε are means over polarisations. The film is free-standing and has that mean ε, and the sunlight is AM1.5G. The sphere is far smaller than the wavelength, and a value for a range is a mean over photon energy.", "The lowest plasmon is taken as the first energy at which ε₁ rises through zero with an ε₂ under 2, or under 5 if that zero is sharp. The strongest peak of energy loss can lie far higher. Over 8 eV ε₁ often grazes zero, so the plasmon can be many eV wide, and another zero could have counted. Its energy hasn't been tested against measurement."], "values": {"unscreened_plasma_energy_of_free_electrons_eV": 2.73, "least_unscreened_plasma_energy_over_polarisations_eV": 2.51, "polarisation_of_plasmon_and_onset": "along c", "lowest_plasmon_eV": 18.91, "interband_onset_eV": null, "reflectance_percent": {"450 nm": 49, "550 nm": 52, "633 nm": 56, "650 nm": 56}, "permittivity_at_633_nm": {"ε1": -2.3, "ε2": 19}, "interband_ε2": {"0.5 eV": 92, "0.75 eV": 55, "1 eV": 54, "1.25 eV": 34, "1.5 eV": 23, "2 eV": 18, "3 eV": 12, "5 eV": 9.1}, "plasmonic_quality_−ε1/ε2_at_633_nm": 0.12, "colour_CIELAB": {"L*": 78, "a*": 2, "b*": 3, "C*": 3}, "sunlight_absorbed_by_an_opaque_piece_percent": 40, "daylight_through_a_10_nm_film_percent": 26, "width_of_hyperbolic_range_eV": 0.0, "absorption_of_a_small_sphere_in_water_um2_per_um3": {"400 to 700 nm": 17, "700 to 1350 nm": 5.1}, "mean_interband_ε2_from_800_to_2500_nm": 48}, "structure": {"cell": {"a": 6.864, "c": 3.763}, "sites": [["Nb", "2a", 0, 0, 0], ["Ni", "8i", 0.1487, 0.5967, 0], ["Ge", "4f", 0.2865, 0.2865, 0]], "relaxed_in": "r²SCAN", "starting_structure": "a calculated one from the Alexandria database"}, "ground_state": {"method": "r²SCAN", "program": "dft", "energy_above_hull_meV_per_atom": 88, "magnetic_order": "none"}, "notes_on_the_results": {"notes": ["The free electrons' plasma energy is 2.73 eV (2.5 across c and 3.1 along c). The plasmon is given for light polarised along c, where the crystal conducts best. That polarisation's ε₁ first rises through zero at 1.69 eV, but with an ε₂ of 16 that is too damped to count as a plasmon. The lowest zero that is sharp, or has little loss, is the plasmon at 18.91 eV.", "For light polarised along c, the ε₂ of the transitions between bands is already over 1 at 0.3 eV, the lowest energy that is looked at, so no onset is given. A clear window, in which it stays under 1 just above the plasmon, is looked for only where the plasmon lies under 5 eV.", "At 633 nm, by axis, ε is −6.0 + 18i across c and 5.0 + 20i along c. Depending on the polarisation, it reflects 59% across c and 50% along c, a contrast of 9 points.", "The absorption of a small sphere of it in water has no strong, clear peak between 0.5 and 5 eV, but rises to 54 μm² per μm³ by 5 eV. The sphere's plasmon needs ε₁ near −3.5 and a small ε₂.", "From 1.70 eV to 2.33 eV, ε₁ is negative for one polarisation and positive for another, and that is the widest of several such stretches. But to count as hyperbolic it has to be larger in size than ε₂ in both, and no such range is 0.05 eV wide. Within that stretch it comes nearest at 1.92 eV, where ε is −6.1 + 19i across c and 5.0 + 19i along c."]}, "run_times": {"this_property": ["r²SCAN single point with independent-particle optics (14 atoms, 350 k-points, 175-point k-mesh for the optics, 223 bands, k·p interpolation between the k-points): 4.3 min on 4 vCPUs (Intel Xeon)."]}}